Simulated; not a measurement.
{"formula": "LaFeGe3", "space_group": "Cmmm", "property": "electric field gradients and quadrupole couplings", "method": {"name": "r²SCAN", "program": "dft", "known_error": "In our tests on 74 crystals, none a known magnet or with a U, 83 quadrupole couplings lay typically 10% from the measured ones, but small ones can be far off, and in four salts with nearly degenerate d orbitals Fe's Mössbauer splittings were mostly 1.6 to 3 times too large."}, "notes": ["The gradients are for atoms at rest. Vzz is the tensor's principal value of largest size. A coupling is the size of eQVzz/h, for the isotope's tabulated quadrupole moment Q (Stone, IAEA, INDC(NDS)-0833, 2021). A site's number counts its element's sites in the structure's order.", "The gradients are those of the magnetic state, whose order, uneven filling of the orbitals or slight distortion can give a site a gradient or an asymmetry that the structure's symmetry forbids. Where it makes a site's atoms differ, the largest is given. An NQR line leaves out the hyperfine field of that order, which would split it.", "The remaining notes are on the crystal's structure and ground state.", "r²SCAN puts the magnetic metals Cr, Fe and Co too low in energy beside many of their compounds, so one that has been made can seem unstable, most of all where that element is among its competing phases.", "r²SCAN can give a metal moments that are too large, or that the real one lacks, and can choose the wrong order."], "caution": "Some of these results are doubtful; see the notes after them.", "structure": {"cell": {"a": 4.285, "b": 21.785, "c": 4.338}, "sites": [["La", "4i", 0, 0.1683, 0], ["Fe", "4j", 0, 0.3964, 0.5], ["Ge", "4i", 0, 0.4432, 0], ["Ge", "4j", 0, 0.0567, 0.5], ["Ge", "4j", 0, 0.2854, 0.5]], "relaxed_in": "r²SCAN", "starting_structure": "a calculated one from the Alexandria database"}, "values": {"sites": {"La": {"Vzz_1e21_V_per_m2": -1.61, "asymmetry": 0.01, "Vzz_axis": "along a", "isotope": "139La", "quadrupole_coupling_size_MHz": 8.03, "highest_NQR_line_MHz": 1.72}, "Fe": {"Vzz_1e21_V_per_m2": -1.34, "asymmetry": 0.61}, "Ge1": {"Vzz_1e21_V_per_m2": 13.3, "asymmetry": 0.03, "isotope": "73Ge", "quadrupole_coupling_size_MHz": 62.9, "highest_NQR_line_MHz": 10.5}, "Ge2": {"Vzz_1e21_V_per_m2": 14.9, "asymmetry": 0.17, "isotope": "73Ge", "quadrupole_coupling_size_MHz": 70.5, "highest_NQR_line_MHz": 11.7}, "Ge3": {"Vzz_1e21_V_per_m2": 10.4, "asymmetry": 0.17, "isotope": "73Ge", "quadrupole_coupling_size_MHz": 49.3, "highest_NQR_line_MHz": 8.19}}}, "ground_state": {"method": "r²SCAN", "program": "dft", "energy_above_hull_meV_per_atom": 58, "magnetic_order": "antiferromagnetic"}, "notes_on_the_results": {"notes": ["At Fe, Ge1, Ge2 and Ge3, a coarser mesh of k-points may change the gradient by up to a quarter, or by 0.04 × 10²¹ V/m² where it is small.", "The remaining notes are on the crystal's structure and ground state.", "Another structure of this formula, a measured one (COD 2204979) in space group I4mm, lies 26 meV per atom below the crystal."]}, "run_times": {"this_property": ["r²SCAN single point with electric field gradients, 2 runs (20 atoms, spin-polarised): 71 s (240 k-points) and 1.9 min (512 k-points) on 16 vCPUs (Intel Xeon)."]}}